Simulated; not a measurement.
{"formula": "Zr2RhSi", "space_group": "Amm2", "property": "electric field gradients and quadrupole couplings", "method": {"name": "r²SCAN", "program": "dft", "known_error": "In our tests on 74 crystals, 83 quadrupole couplings of various elements lay typically 10% from the measured ones, and within 25% four times in five, though small ones can be far off."}, "notes": ["The gradients are for atoms at rest. Vzz is the tensor's principal value of largest size. A coupling is the size of eQVzz/h, for the isotope's tabulated quadrupole moment Q (Stone, IAEA, INDC(NDS)-0833, 2021). A site's number counts its element's sites in the structure's order."], "caution": "Some of these results are doubtful; see the notes after them.", "structure": {"cell": {"a": 3.939, "b": 3.655, "c": 10.177}, "sites": [["Zr", "2a", 0, 0, 0], ["Zr", "2b", 0.5, 0, 0.2886], ["Rh", "2a", 0, 0, 0.7229], ["Si", "2b", 0.5, 0, 0.5633]], "relaxed_in": "r²SCAN", "starting_structure": "a calculated one from the Alexandria database"}, "values": {"sites": {"Zr1": {"Vzz_1e21_V_per_m2": 3.12, "asymmetry": 0.3, "Vzz_axis": "along a", "isotope": "91Zr", "quadrupole_coupling_size_MHz": 13.3, "highest_NQR_line_MHz": 3.92}, "Zr2": {"Vzz_1e21_V_per_m2": -1.35, "asymmetry": 0.26, "Vzz_axis": "along a", "isotope": "91Zr", "quadrupole_coupling_size_MHz": 5.76, "highest_NQR_line_MHz": 1.71}, "Rh": {"Vzz_1e21_V_per_m2": 9.99, "asymmetry": 0.27}, "Si": {"Vzz_1e21_V_per_m2": 0.62, "asymmetry": 0.45}}}, "ground_state": {"method": "r²SCAN", "program": "dft", "energy_above_hull_meV_per_atom": 82, "magnetic_order": "none"}, "notes_on_the_results": {"notes": ["At Rh and Si, a coarser mesh of k-points may change the gradient by up to a quarter, or by 0.04 × 10²¹ V/m² where it is small."]}, "run_times": {"this_property": ["r²SCAN single point with electric field gradients, 2 runs (4 atoms): 19 s (5,400 k-points) and 33 s (13,794 k-points) on 16 vCPUs."]}}